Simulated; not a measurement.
{"formula": "C26H20CoN10S2", "space_group": "C2/m", "property": "effective masses", "method": {"name": "r²SCAN+rVV10 without spin–orbit coupling or phonons, as the bare bands' conductivity masses, averaged over each edge's carriers at 300 K", "program": "The DFT code and BoltzTraP2 26.3.1", "known_error": "We have no test on magnets or on bands as narrow as its electrons' and holes', whose masses depend strongly on the functional, and whose real carriers often hop as small polarons."}, "notes": ["A carrier's mass is the harmonic mean over directions.", "The distance to the next band is the least at one k-point, among the states within 0.1 eV of the edge.", "The moments are held in their order, which a real crystal may have lost at 300 K. Another order, even of nearly the same energy, can halve or double a heavy mass.", "Values are capped at 50 mₑ. A heavier mass is only rough, and the interpolation's noise can make it far too light.", "The remaining notes are on the crystal's structure and ground state.", "Without a U, the gap in r²SCAN+rVV10 of a compound with moments on an open d shell can be several times too narrow.", "r²SCAN+rVV10 can choose the wrong magnetic order, or give one to a crystal that really has none."], "caution": "Some of these results are doubtful; see the notes after them.", "structure": {"cell": {"a": 7.118, "b": 17.105, "c": 10.418, "beta": 107.76}, "sites": [["Co", "2a", 0, 0, 0], ["C", "4h", 0, 0.1614, 0.5], ["C", "4h", 0, 0.3246, 0.5], ["C", "4i", 0.2151, 0, 0.7651], ["C", "8j", 0.074, 0.283, 0.6192], ["C", "8j", 0.0778, 0.2017, 0.6201], ["C", "8j", 0.1109, 0.3052, 0.8611], ["C", "8j", 0.2098, 0.3594, 0.953], ["C", "8j", 0.2347, 0.1116, 0.2334], ["N", "4i", 0.1281, 0, 0.845], ["N", "8j", 0.1476, 0.3241, 0.7423], ["N", "8j", 0.1931, 0.0898, 0.1065], ["H", "4h", 0, 0.098, 0.5], ["H", "4h", 0, 0.3878, 0.5], ["H", "8j", 0.0182, 0.2564, 0.8673], ["H", "8j", 0.1433, 0.1701, 0.7132], ["H", "8j", 0.1812, 0.0845, 0.3089], ["H", "8j", 0.2153, 0.3666, 0.0567], ["S", "4i", 0.3336, 0, 0.6543]], "relaxed_in": "r²SCAN+rVV10", "starting_structure": "a measured one from the Crystallography Open Database"}, "values": {"electron_mass_mₑ": 19, "electron_masses_by_direction_mₑ": {"along a": 7.2, "along b": "over 50", "normal to the ab plane": "over 50"}, "electron_density_of_states_mass_mₑ": 8.3, "effective_density_of_conduction_states_at_300_K_per_cm3": 6e+20, "distance_to_the_next_conduction_band_of_its_spin_eV": 0.64, "hole_mass_mₑ": "over 50", "hole_masses_by_direction_mₑ": {"along a": 18, "along b": "over 50", "normal to the ab plane": "over 50"}, "hole_density_of_states_mass_mₑ": 16, "effective_density_of_valence_states_at_300_K_per_cm3": 1.6e+21, "distance_to_the_next_valence_band_of_its_spin_eV": 0.0}, "ground_state": {"method": "r²SCAN+rVV10", "program": "dft", "energy_above_hull_meV_per_atom": 224, "magnetic_order": "antiferromagnetic", "kind_of_order_is_decided_in_this_method": false}, "notes_on_the_results": {"notes": ["Electrons: 7.17 mₑ along a, 68 along b and over 100000 normal to the ab plane, with a harmonic mean of 19.5. Their density-of-states mass, with all bands and valleys, is 8.29 mₑ. At the edge's own wavevector, the next band of its spin lies 0.94 eV higher. Among the states within 0.1 eV of the edge, that vertical distance falls to about 0.64 eV.", "Holes: 18.3 mₑ along a, 290 along b and over 100000 normal to the ab plane, with a harmonic mean of 52. Their density-of-states mass, with all bands and valleys, is 15.9 mₑ. At the edge's own wavevector, the next band of its spin lies 0.01 eV lower. Among the states within 0.1 eV of the edge, that vertical distance falls to zero.", "The gap of these bands, 1.52 eV, is well under HSE06's, 3.62, but HSE06 can overstate the gaps of such compounds, so either may be the nearer.", "The magnetic cell is twice as large as the crystal's primitive cell. That folds the bands, so the next band can be the same one, brought from another wavevector.", "The remaining notes are on the crystal's structure and ground state.", "Its volume ends 5% smaller than in the measured structure from which it began. The calculation leaves out thermal and zero-point expansion."]}, "run_times": {"this_property": ["r²SCAN+rVV10 single point with band energies, 5 runs (118 atoms, 40 k-points, spin-polarised): from 91 s (bands at 2 k-points) to 10 min (bands at 320 k-points) on 16 vCPUs (AMD EPYC), summing to 25 min.", "BoltzTraP2, band interpolation and Boltzmann transport (118 atoms, 6 bands, 31 irreducible k-points): 2 s on 4 vCPUs (Intel Xeon).", "Together these used 6.8 vCPU-hours."]}}